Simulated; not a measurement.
{"material": "Rh(001) on CaTiO₃(001) (orthorhombic perovskite structure)", "family": "metal films on oxides and halides", "design": {"metal": "Rh(001)", "substrate": "CaTiO3(001)"}, "interface": "Rh(001) on CaTiO₃(001) (orthorhombic perovskite structure)", "metal_structure": "fcc", "model": "A clean film on a clean face, at 0 K. It is strained to a common cell with at least six of its atoms to a layer, and never to a smaller one or a multiple of that, even where the two lattices match, so it usually meets the face at many different sites. The work of adhesion is the work to part them, or twice the metal's surface energy if that is less. The contact angle follows from it by the Young–Dupré equation.", "method": "r²SCAN+rVV10 with PAW at 450 eV, in the DFT code. The learned potential PET-MAD searched for the face's reconstruction and the film's placing, and DFT relaxed the lowest that it found, with the ceramic's lower half held and the film's outer layers rigid. There is no dipole correction. Each material's crystal and surface energy, and an insulator's band edges, were calculated once beforehand, and aren't among this design's timed runs.", "check_against_measurements": {"summary": "The work of adhesion was compared with published wetting, mostly read at second hand (Harding 1970, Ogino 1973, Li 1992, Gladkikh 2015, and others). Nearly all is of liquid drops, whose works were divided by 0.78, the median ratio of the liquids' measured tensions to the calculated surface energies. On 46 pairs, changes were 0.73 J/m² off, against 0.84 for predicting none, but changes of substrate alone were no better than predicting none, and Fe, Co and Ni on silica came out about 1 J/m² too low. So the least change is supported only for a change of metal. A single contact angle, fitted to all pairs, does better, at 0.60. Pairs that reacted in the laboratory were left out, though some are allowed here, such as Ti on MgO. The angle was not scored, and the height and the barrier are unchecked. Three pairs that were found later, on Y₂O₃ and BaTiO₃, were missed by 0.4 to 0.6 J/m², and leave those figures nearly as they are. Only 16 of the listed crystals were compared, so the rest are unchecked, as are films of Sb, Bi and compounds.", "properties": {"work of adhesion": {"bar": "missed, with an error in a change of 0.73 J/m² where at most 0.45 was allowed, and 73% of signs right where 80% were needed", "least_change_taken_as_resolved": "0.8 J/m²"}}, "failed": {"a work of adhesion's change between two substrates": "an error in a change of 0.68 J/m², against a bar of 0.45 and 0.60 for predicting no change"}}, "warnings": ["A barrier below about 1 eV may be no barrier at all, since r²SCAN's Fermi level stops near its own conduction edge, which lies up to 0.8 eV below HSE06's.", "There is no Hubbard U, and no spin unless the metal is a magnet, so electrons that pass to the oxide's cations are poorly described."], "work_of_adhesion_J_per_m2": 1.59, "work_to_part_J_per_m2": 1.59, "work_to_part_before_sides_relax_J_per_m2": 1.95, "work_to_part_by_PET_MAD_J_per_m2": 0.99, "given_back_as_sides_relax_J_per_m2": {"film": 0.1, "ceramic": 0.27}, "contact_angle_degrees": 119, "metal_surface_energy_J_per_m2": 3.08, "ceramic_surface_energy_mean_of_both_faces_J_per_m2": 1.35, "first_layer_above_highest_ceramic_atom_angstrom": 1.95, "first_layer_to_nearest_ceramic_atom": {"Rh–O": {"least_angstrom": 2.02, "mean_angstrom": 2.62, "film_atoms": 6, "film_atoms_near_the_least": 3, "near_means_within_angstrom": 0.35}, "Rh–Ca": {"least_angstrom": 2.98, "mean_angstrom": 3.25, "film_atoms": 6, "film_atoms_near_the_least": 4, "near_means_within_angstrom": 0.35}, "Rh–Ti": {"least_angstrom": 3.06, "mean_angstrom": 3.35, "film_atoms": 6, "film_atoms_near_the_least": 5, "near_means_within_angstrom": 0.35}}, "in_the_top_angstrom_of_a_cell_of_the_bare_face": "4 O, 2 Ca and 2 Ti", "area_angstrom2": 41.3, "film_principal_strains": [0.0144, -0.0533], "angle_as_laid_between_film_shortest_in_plane_bond_and_face_shortest_repeat_degrees": 0.0, "k_mesh": [5, 4, 1], "electron_barrier_with_HSE06_edges_eV": 0.59, "ceramic_HSE06_gap_on_its_mesh_eV": 3.94, "barrier_range_over_the_middle_atoms_eV": 0.51, "barrier_definition": "The bulk's HSE06 conduction edge, lined up on the electrostatic potential at the slab's middle atoms, less the slab's r²SCAN+rVV10 Fermi level. The range is the span of those atoms' line-ups. That span is between single sites of a thin, relaxed slab, and isn't the mean's error. In 173 test designs the innermost atoms alone moved the mean by at most about 0.25 eV.", "bulk_HSE06_and_r2SCAN_edges_seconds_on_16_CPUs": 83, "crystals": ["CaTiO₃ is indexed in Pnma, with a = 5.435 Å, b = 7.608 Å, c = 5.350 Å, as DFT relaxed it. It started from the Crystallography Open Database's entry 1567488, which PET-MAD relaxed first."], "structure_relaxed_by_PET_MAD": {"cell_angstrom": [[5.435, 0.0, 0.0], [0.0, 7.608, 0.0], [0.0, 0.0, 28.581]], "elements": ["O", "O", "O", "Ca", "Ti", "Ti", "Ca", "O", "O", "O", "O", "O", "O", "Ca", "Ti", "Ti", "Ca", "O", "O", "O", "O", "O", "O", "Ca", "Ti", "Ti", "Ca", "O", "O", "O", "O", "O", "O", "Ca", "Ti", "Ti", "Ca", "O", "O", "O", "Rh", "Rh", "Rh", "Rh", "Rh", "Rh", "Rh", "Rh", "Rh", "Rh", "Rh", "Rh", "Rh", "Rh", "Rh", "Rh", "Rh", "Rh", "Rh", "Rh", "Rh", "Rh", "Rh", "Rh"], "positions_angstrom": [[4.517, 3.744, 5.5], [4.517, 0.058, 5.5], [2.549, 5.705, 5.98], [0.227, 1.901, 6.401], [3.031, 7.555, 6.432], [3.031, 3.855, 6.432], [0.188, 5.705, 6.199], [2.591, 1.901, 6.447], [1.121, 3.99, 7.495], [1.121, 7.42, 7.495], [3.794, 4.058, 8.058], [3.794, 7.352, 8.058], [5.297, 1.902, 8.684], [2.568, 5.705, 9.132], [0.14, 0.014, 9.054], [0.14, 3.789, 9.054], [2.972, 1.901, 9.134], [0.127, 5.705, 9.452], [1.579, 3.496, 10.22], [1.579, 0.308, 10.22], [4.296, 3.505, 10.719], [4.296, 0.298, 10.719], [2.844, 5.706, 11.444], [0.256, 1.9, 11.754], [2.836, 0.012, 11.841], [2.836, 3.785, 11.842], [5.282, 5.704, 11.727], [2.562, 1.902, 12.237], [1.078, 4.124, 12.885], [1.076, 7.288, 12.884], [3.844, 4.012, 13.411], [3.841, 7.4, 13.412], [5.356, 1.901, 14.21], [2.841, 5.704, 14.632], [0.205, 7.593, 14.462], [0.204, 3.814, 14.461], [3.027, 1.9, 14.557], [5.26, 5.706, 15.008], [1.78, 3.682, 15.376], [1.778, 0.119, 15.378], [4.569, 10.787, 17.357], [4.572, 8.235, 17.358], [4.925, 13.314, 17.101], [7.301, 10.797, 17.335], [7.304, 8.225, 17.336], [7.544, 13.315, 17.49], [5.99, 12.053, 19.26], [5.962, 9.513, 19.222], [5.99, 6.973, 19.26], [3.318, 12.043, 19.282], [3.211, 9.513, 19.231], [3.317, 6.983, 19.282], [4.641, 10.781, 21.187], [4.641, 8.245, 21.187], [4.641, 13.317, 21.187], [7.359, 10.781, 21.187], [7.359, 8.245, 21.187], [7.359, 13.317, 21.187], [6.0, 12.049, 23.081], [6.0, 9.513, 23.081], [6.0, 6.977, 23.081], [3.282, 12.049, 23.081], [3.282, 9.513, 23.081], [3.282, 6.977, 23.081]]}, "structure_relaxed_by_DFT": {"cell_angstrom": [[5.435, 0.0, 0.0], [0.0, 7.608, 0.0], [0.0, 0.0, 28.581]], "elements": ["O", "O", "O", "Ca", "Ti", "Ti", "Ca", "O", "O", "O", "O", "O", "O", "Ca", "Ti", "Ti", "Ca", "O", "O", "O", "O", "O", "O", "Ca", "Ti", "Ti", "Ca", "O", "O", "O", "O", "O", "O", "Ca", "Ti", "Ti", "Ca", "O", "O", "O", "Rh", "Rh", "Rh", "Rh", "Rh", "Rh", "Rh", "Rh", "Rh", "Rh", "Rh", "Rh", "Rh", "Rh", "Rh", "Rh", "Rh", "Rh", "Rh", "Rh", "Rh", "Rh", "Rh", "Rh"], "positions_angstrom": [[4.517, 3.744, 5.5], [4.517, 0.058, 5.5], [2.549, 5.705, 5.98], [0.227, 1.901, 6.401], [3.031, 7.555, 6.432], [3.031, 3.855, 6.432], [0.188, 5.705, 6.199], [2.591, 1.901, 6.447], [1.121, 3.99, 7.495], [1.121, 7.42, 7.495], [3.794, 4.058, 8.058], [3.794, 7.352, 8.058], [5.297, 1.902, 8.684], [2.568, 5.705, 9.132], [0.14, 0.014, 9.054], [0.14, 3.789, 9.054], [2.972, 1.901, 9.134], [0.127, 5.705, 9.452], [1.579, 3.496, 10.22], [1.579, 0.308, 10.22], [4.298, 3.498, 10.686], [4.298, 0.306, 10.686], [2.851, 5.706, 11.428], [0.25, 1.902, 11.764], [2.834, 0.015, 11.827], [2.834, 3.788, 11.827], [5.281, 5.705, 11.74], [2.573, 1.902, 12.21], [1.099, 4.133, 12.87], [1.099, 7.278, 12.87], [3.874, 4.006, 13.378], [3.874, 7.405, 13.378], [5.384, 1.902, 14.189], [2.819, 5.706, 14.539], [0.204, 7.598, 14.458], [0.204, 3.813, 14.458], [3.03, 1.902, 14.504], [5.26, 5.706, 14.993], [1.821, 3.704, 15.308], [1.82, 0.099, 15.309], [4.642, 10.782, 17.276], [4.644, 8.246, 17.276], [4.727, 13.318, 17.077], [7.361, 10.784, 17.254], [7.364, 8.24, 17.254], [7.421, 13.316, 17.404], [6.009, 12.05, 19.177], [6.006, 9.513, 19.151], [6.009, 6.976, 19.178], [3.335, 12.051, 19.169], [3.276, 9.513, 19.153], [3.336, 6.974, 19.167], [4.66, 10.781, 21.111], [4.66, 8.245, 21.111], [4.66, 13.317, 21.111], [7.378, 10.781, 21.111], [7.378, 8.245, 21.111], [7.378, 13.317, 21.111], [6.019, 12.049, 23.005], [6.019, 9.513, 23.005], [6.019, 6.977, 23.005], [3.302, 12.049, 23.005], [3.302, 9.513, 23.005], [3.302, 6.977, 23.005]]}, "run_times": ["search of a film's placings with PET-MAD (64 atoms): 44 s on 16 vCPUs (AMD EPYC).", "r²SCAN+rVV10 relaxation of a slab, 5 runs (24 to 64 atoms): 41 to 399 s each on 16 vCPUs (AMD EPYC, Intel Xeon).", "r²SCAN+rVV10 levels of a slab (64 atoms): 78 s on 16 vCPUs (Intel Xeon)."]}